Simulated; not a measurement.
{"formula": "NdMoO4Br", "space_group": "P-1", "property": "point defect", "of": {"defect": "Mo on Nd's site", "site": ["Nd", "2i", 0.1032, 0.3577, 0.2319]}, "method": {"name": "HSE06 supercell at one k-point, with the atoms held where r²SCAN left them after a search in PBEsol, and corrected for its size", "program": "VASP 6.6.1, with our DFT code for the band gap and the permittivities, and pydefect 0.10.1 for the correction"}, "notes": ["Each charge's spin was chosen at a k-point that splits degenerate levels, and in PBEsol unless another came close there, so a higher one may be the true one. Only the nearest neighbours are listed, so longer bonds may be left out.", "In such a compound of Mo, HSE06's gap may be too wide as well as too narrow, and the levels' depths err with it.", "The remaining notes are on the crystal's structure and ground state.", "Nd is calculated as trivalent, with its 4f electrons held in the core, so their moment and levels are left out. Its PAW file is pslibrary's, regenerated with an added f projector that was set by agreement with VASP.", "The gap in r²SCAN is usually too narrow, but the 4f levels that are left out, above all Pr's and Tb's, can really lie inside a wide gap, and make the real one narrower still."], "caution": "Some of these results are doubtful; see the notes after them.", "structure": {"cell": {"a": 6.975, "b": 7.435, "c": 11.295, "alpha": 106.49, "beta": 106.85, "gamma": 92.25}, "sites": [["Nd", "2i", 0.1032, 0.3577, 0.2319], ["Nd", "2i", 0.1428, 0.1256, 0.731], ["Mo", "2i", 0.2343, 0.8191, 0.1341], ["Mo", "2i", 0.2745, 0.5895, 0.6314], ["O", "2i", 0.109, 0.021, 0.1794], ["O", "2i", 0.1246, 0.6628, 0.1994], ["O", "2i", 0.1635, 0.7932, 0.6972], ["O", "2i", 0.1761, 0.7326, 0.9652], ["O", "2i", 0.1815, 0.509, 0.4612], ["O", "2i", 0.19, 0.4295, 0.7025], ["O", "2i", 0.4629, 0.3683, 0.3218], ["O", "2i", 0.4957, 0.8685, 0.2066], ["Br", "2i", 0.2449, 0.0338, 0.4827], ["Br", "2i", 0.3056, 0.288, 0.0196]], "relaxed_in": "r²SCAN", "starting_structure": "a calculated one from the Materials Project"}, "values": {"host_band_gap_eV": 3.06, "stable_charges": null, "transition_levels": [{"charges": "+2/+1", "above_valence_band_eV": null, "below_conduction_band_eV": null}, {"charges": "+1/0", "above_valence_band_eV": null, "below_conduction_band_eV": null}, {"charges": "0/-1", "above_valence_band_eV": null, "below_conduction_band_eV": null}, {"charges": "-1/-2", "above_valence_band_eV": null, "below_conduction_band_eV": null}]}, "ground_state": {"method": "r²SCAN", "program": "our DFT code", "energy_above_hull_meV_per_atom": 0, "magnetic_order_without_4f_moments": "none"}, "notes_on_the_results": {"notes": ["Charges from +3 to −3 were calculated, in a supercell of 56 atoms whose images lie 10.0 Å apart. There, at one mean-value k-point, away from Γ, VASP relaxed 33 defect structures with PBEsol, and then, with r²SCAN, the best at each charge that the defect held. A relaxation stops, often at its first step in the second functional, once it is predicted to gain under 4 meV more in the first or 8 meV in the second, and that gain is counted. One that runs out of steps may have up to 50 meV left. The size correction (after Kumagai and Oba) uses a static permittivity of 8.5 to 10.4 by axis. Of two sites it is on the one that is lowest at a charge of +3, by 0.59 eV in PBEsol. Its other charges were started only there, and on another site its levels may differ.", "VASP then ran HSE06 on six of the defect's structures and on the perfect cell, with the atoms held. Those are the states that were stable in r²SCAN or might become so, with any other spin that lay lowest in PBEsol but that neither of the two could hold, and the hybrid hasn't tested any other charge. The valence-band top is the perfect cell's highest level, moved by r²SCAN's step from its k-point to the true top, and the gap of 3.1 eV is HSE06's by our DFT code. The 4f electrons of Nd are held in the core, so any band edge, level or trapping that they would bring is left out.", "As the Fermi level rises through the gap, the defect's charge seems to go from +2 to +1, then 0, then −1, then −2. (+2/+1) isn't settled, and came out 0.80 eV above the valence-band top and 2.27 eV below the conduction-band bottom. (+1/0) isn't settled, and came out 1.00 eV above the valence-band top and 2.07 eV below the conduction-band bottom. (0/−1) isn't settled, and came out 2.55 eV above the valence-band top and 0.51 eV below the conduction-band bottom. (−1/−2) isn't settled, and came out 3.00 eV above the valence-band top and 0.07 eV below the conduction-band bottom.", "Counting from the valence-band top, the study from r²SCAN's energies, in the same gap, has (+3/+2) at 0.07 eV; (+2/+1) at 0.89 eV; (+1/0) at 1.17 eV; (0/−1) at 2.67 eV; (−1/−2) at 3.04 eV. Not all of that study's levels are settled.", "At a charge of +2, with one unpaired electron and 82% of the atoms' spin on one Mo, it has 5 O at 1.79 to 2.06 Å and 1 Br at 2.75 Å, where Nd had 7 O at 2.39 to 2.78 Å and 1 Br at 3.05 Å (of which 2 O are now 3.19 to 3.46 Å away), and lies 0.4 Å off the site, and one Br atom has moved 1.1 Å towards the defect's site. At a charge of +1, with two unpaired electrons and 85% of the atoms' spin on one Mo, it has 5 O at 1.97 to 2.15 Å and 1 Br at 2.69 Å, where Nd had 7 O at 2.39 to 2.78 Å and 1 Br at 3.05 Å (of which 2 O are now 3.17 to 3.44 Å away), and lies 0.4 Å off the site, and one Br atom has moved 0.8 Å towards the defect's site. At a charge of 0, with three unpaired electrons and 86% of the atoms' spin on one Mo, it has 5 O at 2.06 to 2.23 Å and 1 Br at 2.63 Å, where Nd had 7 O at 2.39 to 2.78 Å and 1 Br at 3.05 Å (of which 2 O are now 3.22 to 3.54 Å away), and lies 0.5 Å off the site. At a charge of −1, with four unpaired electrons and 65% of the atoms' spin on one Mo, it has 5 O at 2.05 to 2.24 Å and 1 Br at 2.61 Å, where Nd had 7 O at 2.39 to 2.78 Å and 1 Br at 3.05 Å (of which 2 O are now 3.28 to 3.52 Å away), and lies 0.5 Å off the site. At a charge of −2, with one unpaired electron and 56% of the atoms' spin on one Mo, it has 5 O at 1.98 to 2.18 Å and 1 Br at 2.70 Å, where Nd had 7 O at 2.39 to 2.78 Å and 1 Br at 3.05 Å (of which 2 O are now 3.33 to 3.45 Å away), and lies 0.5 Å off the site.", "At a charge of +3, HSE06 leaves a force of 1.4 eV/Å, net of any in the perfect cell, on an atom of a localised state that misses being stable by 0.13 eV, so that state might gain up to some tenths of an eV by relaxing.", "At a charge of +1 at least one starting structure didn't settle, or rearranged the whole cell, and is left out. Where Mo has a partly filled d or f shell, its levels are less sure, since its structures and spins come from semilocal functionals, and a hybrid too can misplace such a shell. At a charge of −2 the host's own atoms have taken moments in the hybrid, which the runs without spin lack. That can make it far too stable, so these levels and energies can't be trusted. That near the conduction-band bottom, and at so high a charge, (−1/−2) may not lie in the gap at all, given the error of the correction for the cell's size.", "Another form of this crystal is 2 meV per atom lower, so this one may be unstable to a distortion that this supercell can't hold."], "on_the_method": {"known_error": "This sort of defect wasn't checked systematically, but donors' levels deeper than 0.1 eV were 0.3 eV from measured ones on average, and anion vacancies' 0.5 eV."}}, "run_times": {"this_property": ["Our DFT code, r²SCAN single point (28 atoms, 24 k-points): 8 s on 16 vCPUs (AMD EPYC).", "Our DFT code, HSE06 single point with band energies (28 atoms, 24 k-points, bands at 3 k-points): 5.3 min on 32 vCPUs (Intel Xeon).", "Our DFT code, r²SCAN single point with band energies (28 atoms, 48 k-points, bands at 4 k-points): 14 s on 16 vCPUs (AMD EPYC).", "Our DFT code, r²SCAN DFPT Γ-point phonons, permittivity and Born charges with their ground state (28 atoms, 36 k-points, 144-point k-mesh for the field's response in a reduced basis): 98 min on 16 vCPUs (AMD EPYC).", "pydefect, finite-size charge corrections, 42 runs: 2 to 3 s each on 4 vCPUs, summing to 93 s.", "Its runs, timed or not, include those on the perfect crystal, and the semilocal search for the defect's structures."]}}